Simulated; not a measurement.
{"formula": "ZnRh2Te4", "space_group": "Fd-3m", "property": "relaxed structure and formation energy", "method": {"name": "r²SCAN+rVV10", "program": "dft"}, "notes": ["A learned potential took the relaxation's first steps, and DFT finished it. No distortion of lower symmetry was looked for, except any that an order of spins or orbitals brings, so the crystal may be unstable against one.", "The values with spin–orbit coupling rest on a further run, with no atom moved. All the others leave it out. The states at the Fermi level that it has with the coupling are averaged over about 0.1 eV.", "The hull is built from a list of measured and predicted phases of these elements, in the same method. Most of those were relaxed by a learned potential and then loosely by DFT, which in a few left the potential's cell as it was.", "In our tests the cohesive energies of 22 transition metals missed by 0.4 eV per atom on average, and a compound carries its elements' errors in proportion.", "The formation energy is relative to hcp Zn, fcc Rh and trigonal Te.", "Our list of phases has no other structure of this formula, so none was compared.", "With spin–orbit coupling a gap in r²SCAN+rVV10 is usually too narrow, so it needn't be nearer the real one than the gap without."], "caution": "Some of these results are doubtful; see the notes after them.", "structure": {"origin_choice": 2, "cell": {"a": 11.166}, "sites": [["Zn", "8a", 0.125, 0.125, 0.125], ["Rh", "16d", 0.5, 0.5, 0.5], ["Te", "32e", 0.263, 0.263, 0.263]], "relaxed_in": "r²SCAN+rVV10", "before_relaxation": {"source": "a calculated one from the Open Quantum Materials Database", "space_group": "Fd-3m", "origin_choice": 2, "cell": {"a": 11.309}, "sites": [["Zn", "8a", 0.125, 0.125, 0.125], ["Rh", "16d", 0.5, 0.5, 0.5], ["Te", "32e", 0.2642, 0.2642, 0.2642]]}}, "values": {"formation_energy_eV_per_atom": -0.434, "energy_above_hull_meV_per_atom": 52, "cohesive_energy_eV_per_atom": 3.77, "band_gap_eV": 0.13, "gap_is_direct": false, "least_direct_gap_eV": 0.49, "density_g_per_cm3": 7.46, "volume_Å3_per_atom": 24.86, "magnetic_order": "none", "formation_energy_with_spin_orbit_eV_per_atom": -0.424, "band_gap_with_spin_orbit_eV": 0.0, "states_at_fermi_level_with_spin_orbit_per_eV_per_atom": 0.22, "dimensions_of_bonding": 3, "is_polar": false, "nearest_neighbours_Å": {"Rh–Te": 2.65, "Zn–Te": 2.67}, "neighbours": {"Zn": "4 Te at 2.67 Å [ZnTe₄ tetrahedron]", "Rh": "6 Te at 2.65 Å [RhTe₆ octahedron, angles 84 to 96°]", "Te": "3 Rh at 2.65 Å and 1 Zn at 2.67 Å"}, "shortest_distances_of_other_pairs_Å": {"Rh–Rh": 3.95}, "lowest_mixture_of_other_formulas": [{"formula": "RhTe2", "space_group": "C2/m", "share_of_atoms": 0.729, "formation_energy_eV_per_atom": -0.479, "structure_is_by_analogy": true}, {"formula": "ZnTe", "space_group": "F-43m", "share_of_atoms": 0.171, "formation_energy_eV_per_atom": -0.534, "structure_is_from": "the Materials Project"}, {"formula": "Rh3Zn4", "space_group": "R-3", "share_of_atoms": 0.1, "formation_energy_eV_per_atom": -0.449, "structure_is_from": "Alexandria"}], "energy_above_that_mixture_meV_per_atom": 52}, "notes_on_the_results": {"notes": ["With a gap as narrow as this crystal's, r²SCAN+rVV10 can put the wrong valley lowest, as it does in Ge.", "Through its 4 Te, Zn shares corners with 12 Rh. Through its 6 Te, Rh shares edges with 6 Rh, and corners with 6 Zn.", "The RhTe₂ in the mixture lies 24 meV per atom below a measured form, which is in space group Pa-3 (COD 4124648).", "No moments survive from a start with parallel spins.", "The band gap is indirect, from Γ to a point near k = (1, 0.14, 0.14). The least direct gap lies at a point near k = (0.71, 0, 0). Here k is in the reciprocal axes of the conventional cell.", "With spin–orbit coupling it has no gap, as the valence and conduction bands overlap by at least 0.18 eV.", "In r²SCAN+rVV10, a gap as narrow as this crystal's is often half the real one, or less."], "on_the_method": {"known_error": "On compounds with a large volume per atom in our tests, it missed measured formation enthalpies by 0.06 eV per atom and volumes by 1.7% on average. Its competing phases and elements may have used any of our builds. Put on one zero, their energies agreed within 0.13 meV per atom in nine of ten, but about one magnetic run in fifty ended in another state."}}, "run_times": {"relaxation_and_ground_state": ["The learned potential PET-MAD, first guess at the structure, which DFT may not use (14 atoms): 17 s on 4 vCPUs (AMD EPYC).", "r²SCAN+rVV10 single point, 6 runs (14 atoms): from 8 s (4×4×4 k-mesh, light settings) to 11 s (4×4×4 k-mesh, spin-polarised, light settings) on 4 vCPUs (AMD EPYC), summing to 54 s.", "r²SCAN+rVV10 relaxation (14 atoms, 4×4×4 k-mesh, 4 steps): 8 s on 16 vCPUs (AMD EPYC).", "r²SCAN+rVV10 single point with band energies (14 atoms, 4×4×4 k-mesh, bands at 33 k-points): 9 s on 16 vCPUs (AMD EPYC).", "r²SCAN+rVV10 single point with band energies (14 atoms, 4×4×4 k-mesh, bands at 20 k-points): 16 s on 4 vCPUs (AMD EPYC).", "r²SCAN+rVV10+SOC single point with band energies (14 atoms, 4×4×4 k-mesh, bands at 10 k-points): 16 s on 16 vCPUs (AMD EPYC).", "r²SCAN+rVV10+SOC single point with density of states (14 atoms, 4×4×4 k-mesh, 8×8×8 k-mesh for the density of states): 20 s on 16 vCPUs (AMD EPYC).", "Together these used 20 vCPU-minutes."]}}